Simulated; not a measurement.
{"formula": "Ba2SnOF6", "space_group": "Cc", "property": "relaxed structure and formation energy", "method": {"name": "r²SCAN", "program": "dft", "known_error": "On oxides and halides in our tests, it missed measured formation enthalpies by 0.07 eV per atom and volumes by 1% on average. Its competing phases and elements may have used one too. Put on one zero, their energies agreed within 0.13 meV per atom in nine of ten, but about one magnetic run in fifty ended in another state."}, "notes": ["A learned potential took the relaxation's first steps, and DFT finished it. No distortion of lower symmetry was looked for, except any that an order of spins or orbitals brings, so the crystal may be unstable against one.", "The values with spin–orbit coupling rest on a further run, with no atom moved. All the others leave it out.", "The hull is built from a list of measured and predicted phases of these elements, in the same method. Most of those were relaxed by a learned potential and then loosely by DFT, which in a few left the potential's cell as it was.", "A label such as Ba1 counts that element's sites, in the structure's order.", "The formation energy is relative to bcc Ba, grey Sn, O₂ molecules and F₂ molecules.", "Our list of phases has no other structure of this formula, so none was compared.", "The gap of a halide in r²SCAN is typically 25 to 35% too narrow, by our tests."], "values": {"formation_energy_eV_per_atom": -3.507, "energy_above_hull_meV_per_atom": 4, "cohesive_energy_eV_per_atom": 5.05, "band_gap_eV": 4.92, "gap_is_direct": false, "least_direct_gap_eV": 5.03, "density_g_per_cm3": 5.43, "volume_Å3_per_atom": 16.0, "magnetic_order": "none", "formation_energy_with_spin_orbit_eV_per_atom": -3.505, "band_gap_with_spin_orbit_eV": 4.92, "least_direct_gap_with_spin_orbit_eV": 5.03, "dimensions_of_bonding": 3, "is_polar": true, "nearest_neighbours_Å": {"Sn–O": 1.95, "Sn–F": 2.01, "Ba–F": 2.62}, "neighbours": {"Ba1": "10 F at 2.64 to 3.08 Å", "Ba2": "9 F at 2.62 to 3.13 Å and 2 O at 2.84 and 3.18 Å [1 more F at 3.75 Å]", "Sn": "2 O at 1.95 and 1.96 Å and 4 F at 2.01 to 2.05 Å [SnO₂F₄ octahedron, angles 84 to 94°]", "O": "2 Sn at 1.95 and 1.96 Å (134° apart) and 2 Ba at 2.84 and 3.18 Å", "F1 and F5": "4 Ba at 2.62 to 2.89 Å", "F2, F3 and F4": "1 Sn at 2.02 to 2.05 Å and 3 Ba at 2.70 to 3.13 Å", "F6": "1 Sn at 2.01 Å and 2 Ba at 2.73 and 2.87 Å"}, "shortest_distances_of_other_pairs_Å": {"Sn–Sn": 3.6, "Ba–Sn": 3.78, "Ba–Ba": 3.92}, "lowest_mixture_of_other_formulas": [{"formula": "BaF2", "space_group": "Fm-3m", "share_of_atoms": 0.45, "formation_energy_eV_per_atom": -4.183, "structure_is_from": "the Materials Project"}, {"formula": "BaSnF6", "space_group": "R-3", "share_of_atoms": 0.4, "formation_energy_eV_per_atom": -3.37, "structure_is_from": "the Materials Project"}, {"formula": "SnO2", "space_group": "P4_2/mnm", "share_of_atoms": 0.15, "formation_energy_eV_per_atom": -1.869, "structure_is_from": "the Materials Project"}], "energy_above_that_mixture_meV_per_atom": 4}, "structure": {"cell": {"a": 11.584, "b": 9.526, "c": 7.206, "beta": 126.39}, "sites": [["Ba", "4a", 0, 0.1172, 0], ["Ba", "4a", 0.2077, 0.3252, 0.6569], ["Sn", "4a", 0.3835, 0.0018, 0.5587], ["O", "4a", 0.3818, 0.0805, 0.8071], ["F", "4a", 0.0113, 0.1416, 0.379], ["F", "4a", 0.0715, 0.4003, 0.1879], ["F", "4a", 0.1883, 0.0905, 0.8976], ["F", "4a", 0.2838, 0.1834, 0.3826], ["F", "4a", 0.3218, 0.4603, 0.0492], ["F", "4a", 0.4918, 0.1723, 0.2355]], "relaxed_in": "r²SCAN", "before_relaxation": {"source": "a guess, made by putting other elements into another crystal's structure, and relaxing or resizing it with learned potentials", "space_group": "Cc", "cell": {"a": 11.613, "b": 9.504, "c": 7.187, "beta": 126.17}, "sites": [["Ba", "4a", 0, 0.1163, 0], ["Ba", "4a", 0.2055, 0.3273, 0.6541], ["Sn", "4a", 0.3824, 0.002, 0.5571], ["O", "4a", 0.3803, 0.0832, 0.8053], ["F", "4a", 0.0129, 0.1414, 0.3793], ["F", "4a", 0.071, 0.4015, 0.1864], ["F", "4a", 0.1884, 0.0918, 0.8987], ["F", "4a", 0.2829, 0.1837, 0.3793], ["F", "4a", 0.3216, 0.4608, 0.0481], ["F", "4a", 0.493, 0.1706, 0.2391]]}}, "notes_on_the_results": {"notes": ["Through its 10 F, Ba1 shares faces with 5 Ba, edges with 2 Ba and 2 Sn, and corners with 4 Ba and 2 Sn. Through its 2 O and 9 F, Ba2 shares faces with 3 Ba and 1 Sn, edges with 6 Ba and 3 Sn, and corners with 2 Ba. Through its 2 O and 4 F, Sn shares a face with 1 Ba, edges with 5 Ba, and corners with 2 Ba and 2 Sn (Sn–O–Sn 134°).", "The relaxed crystal is itself among the listed phases, one built by analogy with a form of Ba₂TiOF₆.", "No moments survive from a start with parallel spins.", "The band gap is indirect, from the zone-boundary point k = (0, 1, 0) to Γ. The least direct gap lies at Γ. Here k is in the reciprocal axes of the conventional cell."]}, "run_times": {"relaxation_and_ground_state": ["The learned potential PET-MAD, first guess at the structure, which DFT may not use (20 atoms): 12 s on 4 vCPUs (Intel Xeon).", "r²SCAN single point, 2 runs (20 atoms): 15 s (24 k-points) and 36 s (32 k-points, spin-polarised) on 4 vCPUs (AMD EPYC).", "r²SCAN single point (20 atoms, 120 k-points): 16 s on 16 vCPUs (AMD EPYC).", "r²SCAN relaxation (20 atoms, 32 k-points, 5 steps): 12 s on 16 vCPUs (AMD EPYC).", "r²SCAN single point with band energies (20 atoms, 32 k-points, bands at 75 k-points): 20 s on 16 vCPUs (AMD EPYC).", "r²SCAN single point with band energies (20 atoms, 32 k-points, bands at 10 k-points): 20 s on 4 vCPUs (AMD EPYC).", "r²SCAN+SOC single point with band energies (20 atoms, 24 k-points, bands at 12 k-points): 40 s on 16 vCPUs (AMD EPYC).", "Together these used 29 vCPU-minutes."]}}